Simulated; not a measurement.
{"formula": "NaCeSn2Br8", "space_group": "P2/m", "property": "Bader charges", "method": {"name": "r²SCAN+U (U = 1 eV on Ce), with Bader's analysis of the density", "program": "our DFT code", "known_error": "In our tests on over 100 crystals, our DFT code's and VASP's mean charges of an element differed by 0.01 e in the median, and by about 0.3 e at most, in perchlorates, where our DFT code's match a calculation with all the electrons."}, "notes": ["Sites are numbered by element in the order of the structure's list, and are given only where an element's atoms differ by 0.05 e or more.", "A Bader charge is not an oxidation state: in a salt it's usually smaller, and in an alloy it also counts how the atoms share the space.", "Our own script averages the atoms' charges, and gives any maximum of the density on a bond between two like atoms of a non-metal or metalloid to those atoms.", "The values leave out spin–orbit coupling.", "The remaining notes are on the crystal's structure and ground state.", "In our tests on UO₂, CeO₂ and CeF₃, the gap in r²SCAN+U was about 1 to 3 eV too narrow (against the measured gaps in Chen and Kaltsoyannis, J. Phys. Chem. C 126, 11426, 2022; Lukens et al., Chemical Science, 2023; and Itoh et al., Journal of Luminescence, 2009).", "r²SCAN+U can choose the wrong magnetic order, or give one to a crystal that really has none."], "caution": "The crystal's structure or ground state is in some doubt; see the notes after the results.", "values": {"mean_charges_e": {"Na": 0.88, "Ce": 2.0, "Sn": 1.23, "Br": -0.67}, "charges_of_unlike_sites_e": {"Br1": -0.62, "Br2": -0.67, "Br3": -0.69}, "mean_basin_volumes_Å3": {"Na": 10.1, "Ce": 21.4, "Sn": 24.1, "Br": 42.2}}, "structure": {"cell": {"a": 6.77, "b": 8.775, "c": 7.144, "beta": 91.1}, "sites": [["Na", "1a", 0, 0, 0], ["Ce", "1b", 0, 0.5, 0], ["Sn", "2l", 0.5, 0.2395, 0.5], ["Br", "2m", 0.2645, 0, 0.6528], ["Br", "2n", 0.2407, 0.5, 0.665], ["Br", "4o", 0.2423, 0.2511, 0.1541]], "relaxed_in": "r²SCAN+U (U = 1 eV on Ce)", "starting_structure": "a calculated one from the Alexandria database"}, "ground_state": {"method": "r²SCAN+U", "program": "our DFT code", "energy_above_hull_meV_per_atom": 35, "magnetic_order": "ferromagnetic", "kind_of_order_is_decided_in_this_method": false}, "notes_on_the_results": {"notes": ["The remaining notes are on the crystal's structure and ground state.", "The magnetic order is undecided, since the lowest states are too close to rank with confidence."]}, "run_times": {"this_property": ["Our DFT code, r²SCAN+U single point with Bader charges (12 atoms, 108 k-points, spin-polarised): 90 s on 16 vCPUs (Intel Xeon)."]}}